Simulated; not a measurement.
{"material": "amorphous SiO₂/largely crystalline HfO₂ with an oxide layer of 50% In and 50% La, at 10.9×10¹⁴ cations/cm²", "family": "thinner and thicker dipole layers between amorphous silica and largely crystalline hafnia", "design": {"dopant": "In", "codopant": "La", "share": 50, "cations": 12}, "added_cations_1e14_per_cm2": {"In": 5.44, "La": 5.44}, "method": "Learned potentials made this structure. NEP89 quenched the two films, and PET-MAD relaxed them, and then, with every mass set to 25 u, melted the middle of the stack at 5000 K, held it at 3200 K for 4.5 ps, cooled it to 1400 K in 9 ps and then to 100 K, and relaxed it. r²SCAN at 500 eV (PAW, Γ point, dipole correction) then relaxed it for up to 12 steps, towards 0.12 eV/Å. Atoms tagged 0 stayed where the potentials put them, and those tagged 2 moved as one body. The undoped stacks' and crystalline oxides' values were calculated beforehand in the DFT code, with the same PAW files. A threshold shift is the vacuum step of a blank, which is the same stack with a layer of HfO₂, less this stack's. The blank's layer has as many cations as this one. What HSE06 adds to the blank is taken from a blank with eight. No cell was tested for whether bonds still join the silica to the hafnia.", "check_against_measurements": "At this dose the method failed its check. With La, Al and Y, mean shifts from the blank were 0.37 V off, where predicting no shift gives 0.29, though the three came out in the measured order. From the stack with no layer, which wasn't the check's zero, they were 0.20 V off. The measured values were interpolated or scaled from other doses, and the other elements and quantities are unchecked at this one. No measured shift was compared for In. Measured with La alone, in other stacks: −55 mV for each 10¹⁴/cm² (Suarez-Segovia et al., IEEE Electron Device Letters), and −0.35 V from a cap of unknown dose (Sato et al., VLSI Symposium 2008).", "limits": "There is no silicon channel, gate metal or fixed charge, and the layer was put at the interface by hand. The potentials have no explicit long-range electrostatics. PET-MAD's energies favour large dipoles more than r²SCAN's do, so it probably exaggerates differences between layers. The slab's free faces can set its gap. The melt's height is fixed by an assumed volume for each oxide, which the added thickness mostly repeats.", "note": "This is one small glass. Its step scatters from glass to glass by 0.6 to 1.2 V, depending on the layer, so only the mean of many is a prediction. A state's shares are as the DFT code divides it among the atoms, and another division would give other shares.", "zero_of_the_shifts": "The blank only adds HfO₂ to HfO₂, which should shift nothing, yet its vacuum step lies 0.41 ± 0.05 V from that of the stack with no layer, for an unknown cause. So the zero of these shifts is unsure by about that much, and those from the blank were mostly more negative than the measured ones.", "threshold_shift_of_all_cells_V": {"mean": -0.712, "standard_error": 0.066, "cells": 126, "mean_from_the_stack_with_no_layer": -0.309}, "r2SCAN": {"vacuum_step_hafnia_less_silica_eV": -0.667, "slab_gap_eV": 2.39, "highest_filled_state_shares": {"O": 0.95, "Si": 0.0, "Hf": 0.04, "La": 0.01, "In": 0.0}, "lowest_empty_state_shares": {"O": 0.53, "Si": 0.02, "Hf": 0.02, "La": 0.01, "In": 0.41}, "threshold_shift_V": -0.585, "largest_force_left_eV_per_angstrom": 0.075, "dopants": {"In": {"effective_coordination_number": 4.23, "oxygen_bond_angstrom": 2.09, "share_of_its_oxygens_on_Si": 0.52, "share_of_its_oxygens_on_Hf": 0.38}, "La": {"effective_coordination_number": 5.49, "oxygen_bond_angstrom": 2.453, "share_of_its_oxygens_on_Si": 0.26, "share_of_its_oxygens_on_Hf": 0.59}}, "Si_O_Si_bridges": 40, "oxygens_on_one_Si": 16, "O_O_bonds": 0}, "structure_from_the_learned_potentials": {"cell_angstrom": [10.5, 10.5, 31.0], "elements": "O O O O Si O O Si Si Si O O Si O O O O Si Si O O O O O Si Si O Si O O O O O Si Si Si O Si Si Si Si O O O O O O Si O O O O O O O O O O Si Si Si O O Si O O Si O O O Si O O O Hf O O Hf O O O Hf O O Hf O Hf Hf O O O O Hf Hf Hf O O O Hf Hf O O O O O O O Hf Hf Hf Hf O O Hf Hf O O O O Hf O O Hf Hf O Hf O Hf O O O Hf O O O O O O Hf O O O O O La O La O In La O In La O In O O In O O O La O O O In O O O O La In O O", "tags": "010010111110011101101110100110101000000001110010011010100001000001101110212112121222212221121112211222222211111112221111121121121212121222221211111111111111111111111111111111", "positions_angstrom": [[6.782, 2.084, 7.631], [1.03, 6.485, 10.412], [2.41, 1.189, 8.428], [6.141, 0.869, 5.391], [1.781, 8.712, 14.752], [6.708, 7.78, 6.659], [7.006, 1.862, 17.312], [10.326, 0.891, 11.636], [10.496, 5.356, 9.917], [5.776, 8.597, 13.243], [2.766, 2.225, 12.984], [4.824, 8.987, 5.512], [7.979, 6.825, 7.078], [5.255, 2.434, 12.117], [4.608, 5.957, 10.233], [9.479, 7.535, 13.114], [10.348, 5.186, 8.313], [2.427, 0.397, 9.856], [8.318, 7.324, 9.96], [9.706, 1.882, 8.033], [1.242, 0.736, 10.926], [9.721, 10.208, 12.688], [8.992, 5.904, 10.437], [5.014, 4.557, 7.828], [4.806, 2.075, 10.606], [10.426, 5.354, 6.698], [1.465, 5.712, 6.246], [6.395, 8.316, 16.17], [2.197, 9.348, 9.439], [2.702, 5.34, 8.523], [0.16, 3.991, 10.788], [10.083, 3.88, 6.141], [5.406, 7.523, 17.145], [9.359, 0.531, 8.868], [7.016, 2.098, 6.018], [4.957, 0.007, 6.119], [5.346, 5.989, 5.569], [6.513, 0.741, 8.488], [1.21, 9.049, 8.151], [5.143, 7.518, 6.179], [9.977, 2.309, 6.487], [6.759, 7.307, 10.285], [7.302, 9.054, 12.811], [7.977, 8.005, 16.221], [9.336, 6.486, 6.202], [7.905, 10.429, 8.506], [3.756, 0.84, 10.599], [2.366, 6.455, 7.396], [0.948, 1.643, 6.152], [4.829, 9.838, 13.454], [6.097, 1.377, 9.909], [7.331, 5.355, 7.267], [0.243, 1.977, 19.562], [8.602, 1.874, 5.678], [4.119, 3.414, 9.922], [1.222, 7.476, 7.942], [6.362, 3.542, 5.618], [3.753, 7.246, 7.042], [2.174, 0.802, 6.832], [5.797, 6.406, 11.244], [5.979, 4.816, 6.548], [10.334, 9.829, 8.427], [5.356, 10.391, 7.717], [4.13, 4.898, 9.144], [1.809, 9.721, 6.804], [0.237, 8.562, 15.198], [4.243, 2.759, 13.372], [3.577, 0.885, 6.012], [9.269, 0.984, 10.432], [6.615, 5.273, 11.995], [8.827, 8.81, 12.379], [8.545, 7.534, 8.397], [7.544, 5.698, 23.782], [3.673, 10.144, 17.325], [2.292, 6.817, 24.079], [9.093, 6.792, 21.972], [2.357, 6.501, 21.985], [9.294, 1.565, 24.08], [0.955, 6.883, 19.322], [7.542, 8.224, 23.59], [7.515, 1.736, 19.941], [4.042, 4.233, 25.179], [4.034, 2.976, 23.596], [5.793, 8.189, 25.542], [2.292, 1.568, 24.08], [8.609, 6.9, 19.21], [5.794, 6.815, 24.074], [4.042, 9.482, 25.177], [2.295, 5.383, 25.609], [10.3, 8.73, 20.594], [10.275, 1.1, 16.465], [0.539, 8.223, 23.593], [7.378, 6.609, 20.759], [0.513, 6.847, 21.264], [1.728, 0.46, 17.009], [5.796, 5.381, 25.603], [0.541, 2.974, 23.598], [5.67, 6.881, 22.035], [9.409, 6.994, 15.348], [5.794, 1.566, 24.079], [9.293, 2.938, 25.551], [2.29, 8.19, 25.548], [5.793, 0.13, 25.605], [2.294, 0.132, 25.607], [4.042, 0.451, 23.787], [7.542, 2.973, 23.595], [6.158, 4.515, 16.074], [7.314, 2.989, 21.505], [4.132, 2.27, 21.175], [0.54, 2.861, 21.272], [4.77, 8.916, 21.49], [6.603, 8.917, 20.654], [8.807, 10.054, 18.745], [0.542, 9.479, 25.178], [7.543, 9.478, 25.176], [9.294, 0.128, 25.607], [8.757, 3.869, 18.036], [5.643, 5.958, 19.712], [5.389, 3.962, 21.466], [9.99, 8.398, 18.6], [2.638, 2.152, 17.123], [7.544, 0.449, 23.789], [2.878, 3.667, 18.356], [10.076, 5.209, 18.64], [9.292, 8.187, 25.545], [4.208, 5.66, 21.129], [1.187, 9.331, 18.03], [7.544, 4.232, 25.175], [4.258, 0.127, 20.644], [9.292, 5.381, 25.605], [10.163, 6.67, 17.147], [0.544, 4.23, 25.182], [2.98, 4.071, 20.429], [5.792, 2.941, 25.547], [5.888, 1.559, 22.023], [0.544, 0.447, 23.787], [0.545, 5.696, 23.789], [2.292, 2.94, 25.552], [9.295, 6.814, 24.076], [4.034, 8.226, 23.593], [0.142, 4.788, 20.708], [4.042, 5.7, 23.788], [9.271, 1.966, 21.95], [1.991, 8.534, 13.164], [5.726, 0.351, 18.589], [5.125, 7.482, 12.266], [4.422, 5.824, 15.298], [7.816, 4.663, 20.594], [9.019, 1.745, 18.268], [8.577, 10.168, 21.117], [6.18, 9.922, 16.226], [9.689, 1.156, 14.558], [6.396, 4.238, 18.34], [4.171, 4.326, 13.661], [1.488, 3.627, 12.377], [0.968, 5.277, 13.394], [1.119, 4.333, 17.944], [1.018, 7.017, 12.336], [4.596, 2.451, 19.162], [3.836, 5.149, 17.562], [4.835, 1.966, 14.709], [3.09, 7.73, 18.036], [2.132, 10.322, 15.114], [3.824, 7.749, 20.301], [2.236, 1.878, 21.886], [4.34, 0.001, 15.304], [8.082, 2.281, 14.056], [9.002, 8.563, 10.784], [5.946, 7.751, 14.653], [2.778, 7.753, 15.613], [8.562, 4.372, 12.687], [6.689, 2.665, 15.459], [10.402, 2.094, 12.744], [8.78, 5.3, 14.625]]}, "structure_after_r2SCAN": {"cell_angstrom": [10.5, 10.5, 31.0], "elements": "O O O O Si O O Si Si Si O O Si O O O O Si Si O O O O O Si Si O Si O O O O O Si Si Si O Si Si Si Si O O O O O O Si O O O O O O O O O O Si Si Si O O Si O O Si O O O Si O O O Hf O O Hf O O O Hf O O Hf O Hf Hf O O O O Hf Hf Hf O O O Hf Hf O O O O O O O Hf Hf Hf Hf O O Hf Hf O O O O Hf O O Hf Hf O Hf O Hf O O O Hf O O O O O O Hf O O O O O La O La O In La O In La O In O O In O O O La O O O In O O O O La In O O", "tags": "010010111110011101101110100110101000000001110010011010100001000001101110212112121222212221121112211222222211111112221111121121121212121222221211111111111111111111111111111111", "positions_angstrom": [[6.782, 2.084, 7.631], [1.03, 6.483, 10.436], [2.41, 1.189, 8.428], [6.141, 0.869, 5.391], [1.666, 8.897, 14.65], [6.708, 7.78, 6.659], [6.871, 2.138, 17.312], [10.293, 0.947, 11.626], [10.521, 5.338, 9.912], [5.684, 8.792, 13.147], [2.667, 2.271, 12.952], [4.824, 8.987, 5.512], [7.979, 6.825, 7.078], [5.156, 2.557, 12.098], [4.63, 5.943, 10.238], [9.268, 7.639, 13.131], [10.348, 5.186, 8.313], [2.404, 0.404, 9.865], [8.332, 7.315, 9.963], [9.706, 1.882, 8.033], [1.203, 0.731, 10.916], [9.643, 10.279, 12.662], [9.016, 5.905, 10.454], [5.014, 4.557, 7.828], [4.767, 2.096, 10.596], [10.426, 5.354, 6.698], [1.465, 5.712, 6.246], [6.261, 8.627, 16.112], [2.196, 9.354, 9.434], [2.702, 5.34, 8.523], [0.268, 3.931, 10.653], [10.083, 3.88, 6.141], [5.257, 7.802, 17.041], [9.359, 0.531, 8.868], [7.016, 2.098, 6.018], [4.957, 0.007, 6.119], [5.346, 5.989, 5.569], [6.513, 0.741, 8.488], [1.21, 9.049, 8.151], [5.143, 7.518, 6.179], [9.977, 2.309, 6.487], [6.773, 7.303, 10.286], [7.183, 9.261, 12.648], [7.85, 8.392, 16.272], [9.336, 6.486, 6.202], [7.905, 10.429, 8.506], [3.729, 0.851, 10.615], [2.366, 6.455, 7.396], [0.948, 1.643, 6.152], [4.706, 10.007, 13.364], [6.064, 1.388, 9.905], [7.331, 5.355, 7.267], [-0.007, 2.374, 19.594], [8.602, 1.874, 5.678], [4.08, 3.408, 9.877], [1.222, 7.476, 7.942], [6.362, 3.542, 5.618], [3.753, 7.246, 7.042], [2.174, 0.802, 6.832], [5.761, 6.486, 11.272], [5.979, 4.816, 6.548], [10.334, 9.829, 8.427], [5.356, 10.391, 7.717], [4.13, 4.898, 9.144], [1.809, 9.721, 6.804], [0.13, 8.756, 15.119], [4.1, 2.927, 13.306], [3.577, 0.885, 6.012], [9.244, 1.007, 10.414], [6.547, 5.428, 12.155], [8.717, 8.924, 12.326], [8.545, 7.534, 8.397], [7.308, 6.145, 23.776], [3.518, 10.388, 17.236], [2.056, 7.264, 24.072], [8.846, 7.24, 21.96], [2.146, 6.938, 21.976], [9.058, 2.013, 24.074], [0.75, 7.231, 19.342], [7.305, 8.672, 23.584], [7.288, 2.106, 19.933], [3.806, 4.681, 25.172], [3.798, 3.424, 23.589], [5.556, 8.637, 25.535], [2.055, 2.016, 24.074], [8.404, 7.281, 19.222], [5.558, 7.263, 24.067], [3.805, 9.93, 25.17], [2.058, 5.83, 25.602], [10.111, 9.123, 20.585], [10.134, 1.329, 16.431], [0.303, 8.671, 23.586], [7.155, 6.981, 20.744], [0.291, 7.229, 21.269], [1.595, 0.683, 16.912], [5.559, 5.829, 25.596], [0.304, 3.422, 23.591], [5.438, 7.307, 22.009], [9.22, 7.288, 15.41], [5.557, 2.014, 24.072], [9.057, 3.386, 25.544], [2.054, 8.638, 25.542], [5.556, 0.578, 25.599], [2.057, 0.58, 25.6], [3.806, 0.899, 23.78], [7.306, 3.421, 23.588], [5.927, 4.694, 16.021], [7.094, 3.359, 21.498], [3.909, 2.658, 21.124], [0.304, 3.252, 21.284], [4.511, 9.319, 21.464], [6.345, 9.364, 20.609], [8.61, 10.422, 18.756], [0.306, 9.926, 25.171], [7.307, 9.926, 25.169], [9.057, 0.576, 25.6], [8.544, 4.215, 18.064], [5.408, 6.33, 19.678], [5.158, 4.356, 21.437], [9.802, 8.768, 18.614], [2.394, 2.416, 17.159], [7.307, 0.896, 23.782], [2.67, 4.011, 18.286], [9.876, 5.553, 18.669], [9.055, 8.635, 25.538], [3.988, 6.046, 21.111], [1.014, 9.624, 17.982], [7.308, 4.68, 25.169], [4.032, 0.539, 20.606], [9.055, 5.829, 25.598], [9.987, 7.012, 17.187], [0.307, 4.678, 25.175], [2.778, 4.484, 20.338], [5.555, 3.389, 25.54], [5.645, 1.972, 22.017], [0.307, 0.895, 23.781], [0.308, 6.144, 23.782], [2.055, 3.388, 25.546], [9.058, 7.262, 24.069], [3.798, 8.674, 23.586], [-0.09, 5.175, 20.74], [3.805, 6.147, 23.781], [9.028, 2.364, 21.951], [1.839, 8.615, 13.069], [5.552, 0.676, 18.591], [5.056, 7.631, 12.202], [4.354, 6.061, 15.171], [7.581, 5.047, 20.601], [8.843, 2.084, 18.269], [8.36, 10.527, 21.136], [6.014, 10.227, 16.131], [9.58, 1.29, 14.515], [6.193, 4.565, 18.338], [3.847, 4.505, 13.508], [1.43, 3.709, 12.354], [0.505, 5.279, 13.253], [0.899, 4.676, 17.94], [0.803, 7.093, 12.333], [4.423, 2.833, 19.111], [3.591, 5.487, 17.413], [4.709, 2.214, 14.675], [2.924, 7.978, 17.973], [1.999, 10.516, 14.989], [3.611, 8.158, 20.243], [2.017, 2.312, 21.869], [4.188, 0.226, 15.192], [8.021, 2.508, 14.089], [9.005, 8.578, 10.761], [5.926, 8.003, 14.582], [2.687, 7.971, 15.512], [8.558, 4.618, 12.884], [6.576, 2.866, 15.443], [10.347, 2.153, 12.72], [8.557, 5.568, 14.837]]}, "run_times": ["melt and quench of 2 cells with the learned potential PET-MAD, 64 runs (174 atoms): 2,218 to 4,965 s each on 4 vCPUs (AMD EPYC, Intel Xeon).", "r²SCAN relaxation, 128 runs (174 atoms): 149 to 1,180 s each on 16 vCPUs (AMD EPYC, Intel Xeon).", "HSE06 single point, 4 runs (174 atoms): 470 to 795 s each on 16 vCPUs (AMD EPYC, Intel Xeon)."]}